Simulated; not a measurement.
{"formula": "CaPuV2O8", "space_group": "I-4m2", "property": "relaxed structure and formation energy", "method": {"name": "r²SCAN+U (U = 1 eV on Pu and 1 eV on V)", "program": "dft", "known_error": "On 18 oxides and halides of Np and Pu in our tests, each left out of the fit of its elements' energies, it missed measured formation enthalpies by 0.04 eV per atom on average, but, partly against estimated enthalpies, it put some halides 0.05 to 0.27 too low."}, "notes": ["A learned potential took the relaxation's first steps, and DFT finished it. No distortion of lower symmetry was looked for, except any that an order of spins or orbitals brings, so the crystal may be unstable against one.", "The values with spin–orbit coupling rest on a further run, with no atom moved and the spins started along c. All the others leave it out.", "The hull is built from a list of measured and predicted phases of these elements, in the same method. Most of those were relaxed by a learned potential and then loosely by DFT, which in a few left the potential's cell as it was.", "The energies of the metals with a U, and of O₂, F₂ and Cl₂, each have a shift that is fitted to measured formation enthalpies.", "The density takes Pu's mass number as 244.", "A label such as V1 counts that element's sites, in the structure's order.", "The formation energy is relative to fcc Ca, Pu's fitted energy, V's fitted energy and O₂'s fitted energy.", "Our list of phases has no other structure of this formula, so none was compared.", "The moments on plutonium are the spins alone, without the orbital moment, which opposes the spin and is usually as large or larger. The real moments on plutonium, and their order, may be quite different, or they may vanish.", "Plutonium has no stable isotope, so this crystal is radioactive.", "The formation energy isn't corrected for spin–orbit coupling.", "In our tests on NpO₂ and PuO₂, the gap in r²SCAN+U was 0.9 to 1.4 eV too narrow (against the measured gaps in McCleskey et al., J. Appl. Phys. 113, 013515, 2013).", "r²SCAN+U can choose the wrong magnetic order, or give one to a crystal that really has none."], "caution": "Some of these results are doubtful; see the notes after them.", "structure": {"cell": {"a": 7.192, "c": 6.316}, "sites": [["Ca", "2a", 0, 0, 0], ["Pu", "2c", 0, 0.5, 0.25], ["V", "2b", 0, 0, 0.5], ["V", "2d", 0, 0.5, 0.75], ["O", "8i", 0.1873, 0, 0.6666], ["O", "8i", 0.3216, 0, 0.0714]], "relaxed_in": "r²SCAN+U (U = 1 eV on Pu and 1 eV on V)", "before_relaxation": {"source": "a calculated one from the Alexandria database", "space_group": "I-4m2", "cell": {"a": 7.26, "c": 6.385}, "sites": [["Ca", "2a", 0, 0, 0], ["Pu", "2c", 0, 0.5, 0.25], ["V", "2b", 0, 0, 0.5], ["V", "2d", 0, 0.5, 0.75], ["O", "8i", 0.1894, 0, 0.6684], ["O", "8i", 0.321, 0, 0.0687]]}}, "values": {"formation_energy_eV_per_atom": -2.953, "energy_above_hull_meV_per_atom": 0, "band_gap_eV": 2.09, "gap_is_direct": false, "least_direct_gap_eV": 2.1, "density_g_per_cm3": 5.23, "volume_Å3_per_atom": 13.61, "magnetic_order": "ferromagnetic", "kind_of_order_is_decided_in_this_method": false, "net_moment_μB_per_formula_unit": 4.0, "band_gap_with_spin_orbit_eV": 2.07, "dimensions_of_bonding": 3, "is_polar": false, "nearest_neighbours_Å": {"V–O": 1.71, "Pu–O": 2.31, "Ca–O": 2.36}, "neighbours": {"Ca": "8 O (4 at 2.36 and 4 at 2.50 Å)", "Pu": "8 O (4 at 2.31 and 4 at 2.40 Å) [distorted PuO₈ triangular dodecahedron]", "V1": "4 O at 1.71 Å [VO₄ tetrahedron, angles 104 to 112°]", "V2": "4 O at 1.71 Å [VO₄ tetrahedron, angles 97 to 116°]", "O1": "1 V at 1.71 Å, 1 Pu at 2.31 Å and 1 Ca at 2.50 Å", "O2": "1 V at 1.71 Å, 1 Ca at 2.36 Å and 1 Pu at 2.40 Å"}, "shortest_distances_of_other_pairs_Å": {"Ca–V": 3.16, "Pu–V": 3.16, "Ca–Pu": 3.93, "V–V": 3.93}, "lowest_mixture_of_other_formulas": [{"formula": "CaV2O6", "space_group": "C2/m", "share_of_atoms": 0.75, "formation_energy_eV_per_atom": -2.692, "structure_is_from": "the Materials Project"}, {"formula": "PuO2", "space_group": "Fm-3m", "share_of_atoms": 0.25, "formation_energy_eV_per_atom": -3.613, "structure_is_from": "the Materials Project"}], "energy_above_that_mixture_meV_per_atom": -32}, "notes_on_the_results": {"notes": ["Another state ties with parallel spins, which are shown by convention.", "The lowest orders that were compared lie within 1 meV per magnetic atom of each other, so in this method the crystal would order only below about 10 K, if at all, unless other pairs of spins couple more strongly.", "Through its 8 O, Ca shares edges with 4 Pu and 2 V, and corners with 4 V. Through its 8 O, Pu shares edges with 4 Ca and 2 V, and corners with 4 V. Through its 4 O, V1 shares edges with 2 Ca, and corners with 4 Pu. Through its 4 O, V2 shares edges with 2 Pu, and corners with 4 Ca.", "The relaxed crystal is itself among the listed phases, one built by analogy with a form of CaCeV₂O₈.", "The magnetic order is undecided, since the lowest states are too close to rank with confidence.", "An order of the f orbitals strains the crystal by up to 0.2% and shifts atoms by up to 0.04 Å, which is averaged out in the structure that is given. Before that averaging, Pu has 8 O at 2.27 to 2.41 Å.", "Occupations of the f and d shells' natural orbitals, out of 1 for each spin, with U = 1 eV on Pu and 1 eV on V: Pu, majority 0.99 × 2, 0.98 × 2, 0.12, 0.11, 0.09 and minority 0.09 × 2, 0.07, 0.05 × 3, 0.03; V1, majority 0.36, 0.35, 0.34, 0.30 × 2 and minority 0.35 × 2, 0.34, 0.29 × 2; V2, 0.36 × 2, 0.33, 0.30, 0.28 in both spins. These 5f orbitals are found without spin–orbit coupling, which would mix them, so the real states are combinations of them.", "The electrons with a U may settle in several states, and this is the lowest that a search found in this cell. The orbitals with a U have less symmetry than the starting structure, and the atoms were free to follow.", "The band gap is indirect, from a point near k = (0, 0, 0.64) to Γ. Both edges of the gap belong to the majority spin. The least direct gap within one spin lies at Γ. Here k is in the reciprocal axes of the conventional cell."]}, "run_times": {"relaxation_and_ground_state": ["The learned potential PET-OMat, first guess at the structure, which DFT may not use (12 atoms): 7 s on 4 vCPUs (Intel Xeon).", "r²SCAN+U single point, 18 runs (spin-polarised): from 25 s (12 atoms, 32 k-points, light settings) to 2.2 min (24 atoms, 30 k-points, light settings) on 4 vCPUs (Intel Xeon), summing to 17 min.", "r²SCAN+U single point, 4 runs (24 atoms, spin-polarised): from 38 s (32 k-points, light settings) to 2.3 min (128 k-points) on 16 vCPUs (Intel Xeon), summing to 4.4 min.", "r²SCAN+U search for the lowest filling of the orbitals, 3 runs (12 atoms, spin-polarised, light settings): from 24 s (16 k-points) to 3.6 min (3×3×3 k-mesh) on 4 vCPUs (Intel Xeon), summing to 5.5 min.", "r²SCAN+U relaxation (12 atoms, 4×4×4 k-mesh, spin-polarised, 9 steps): 7.3 min on 4 vCPUs (Intel Xeon).", "r²SCAN+U relaxation, 4 runs (12 atoms, spin-polarised): from 90 s (60 k-points, 6 steps) to 2.8 min (256 k-points, 2 steps) on 16 vCPUs (Intel Xeon), summing to 7.9 min.", "r²SCAN+U single point with band energies, 2 runs (12 atoms, 256 k-points, spin-polarised): 28 s (bands at 38 k-points) and 62 s (bands at 135 k-points) on 16 vCPUs.", "r²SCAN+U single point with band energies (12 atoms, 32 k-points, bands at 15 k-points, spin-polarised): 56 s on 4 vCPUs (Intel Xeon).", "r²SCAN+U+SOC single point with band energies (12 atoms, 32 k-points, bands at 15 k-points): 1.7 min on 16 vCPUs (Intel Xeon).", "Together these used 6.2 vCPU-hours."]}}